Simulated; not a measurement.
{"formula": "MnCu3", "space_group": "I4/mmm", "property": "surface energy and work function", "of": {"face": "(1 0 1)", "terminations": ["Mn, with Cu at 0.82 Å beneath it as cut", "Cu, with Cu at 0.82 Å and Cu at 1.63 Å beneath it as cut"]}, "method": {"name": "r²SCAN on a slab", "program": "dft", "known_error": "In our r²SCAN tests on four faces of Fe and Ni, work functions were 0.25 to 1.0 eV too low, and Fe's mean surface energy matched measurement; other magnets' are untested."}, "notes": ["The slab was started in the crystal's magnetic order, and no other was tried at the face.", "The surface stress is rough: in our test on one face of a metal, it went from 0.8 to 1.9 N/m with the mesh and the thickness.", "The moments are sizes, for each element's outermost atoms, however deep those lie. Each is within a sphere whose radius is about 0.4 of its atom's shortest bond, so a change in that bond at the face changes the value by that alone.", "The cut breaks 40.0 Mn–Cu (2.57 to 2.59 Å) and 26.7 Cu–Cu (2.57 to 2.59 Å) bonds per nm², for the two new faces together.", "The slab's two sides differ, so its energy and stress are their means, and any pair of numbers is in the order of the terminations.", "The slab is bare and stoichiometric. A learned potential (PET-OMat) chose its cut and starting positions, from which r²SCAN relaxed it, with its middle held. A reconstruction may have been missed, and no other thickness was tried.", "The remaining notes are on the crystal's structure and ground state.", "r²SCAN can give a metal moments that are too large, or that the real one lacks, and can choose the wrong order."], "structure": {"cell": {"a": 3.641, "c": 7.394}, "sites": [["Mn", "2a", 0, 0, 0], ["Cu", "2b", 0, 0, 0.5], ["Cu", "4d", 0, 0.5, 0.25]], "relaxed_in": "r²SCAN", "starting_structure": "a calculated one from the Alexandria database", "slab": {"atoms": 16, "thickness_A": 13.1, "surface_cell": {"a": 3.64, "b": 4.51, "gamma": 113.8}}}, "values": {"mean_surface_energy_J_per_m2": 1.84, "work_function_eV": [3.59, 4.21], "mean_tensile_surface_stress_averaged_over_directions_N_per_m": 1.9, "outer_atoms_move_out_from_slab_middle_A": [{"Mn": 0.0}, {"Cu": -0.18}], "moment_within_spheres_of_topmost_atoms_μB": [{"Mn": 4.2}, {"Mn": 3.78}], "their_moment_within_spheres_in_the_crystal_μB": [{"Mn": 3.87}, {"Mn": 3.87}]}, "ground_state": {"method": "r²SCAN", "program": "dft", "energy_above_hull_meV_per_atom": 12, "magnetic_order": "ferromagnetic"}, "notes_on_the_results": {"notes": ["Another cut of this face gives 1.87 J/m², as the mean of its two sides.", "Another cut of this face gives 1.94 J/m²."]}, "run_times": {"this_property": ["The learned potential PET-OMat, first guess at the structure, which DFT may not use (4 atoms): 12 s on 4 vCPUs (AMD EPYC).", "The learned potential PET-OMat, screening and relaxations of candidate slabs, 3 runs (at most 96 atoms): from 18 s (1 face) to 2.0 min (13 faces) on 16 vCPUs, summing to 2.8 min.", "r²SCAN relaxation in a fixed cell, 5 runs (spin-polarised, cell with vacuum, 4 steps): from 21 s (12 atoms, 100 k-points) to 2.6 min (32 atoms, 48 k-points) on 16 vCPUs (AMD EPYC), summing to 5.8 min.", "r²SCAN single point, 7 runs (spin-polarised): from 26 s (12 atoms, 225 k-points, cell with vacuum) to 3.2 min (32 atoms, 96 k-points, cell with vacuum) on 16 vCPUs (AMD EPYC), summing to 8.7 min.", "r²SCAN single point, 3 runs (4 atoms, spin-polarised): from 55 s (4,050 k-points) to 94 s (4,092 k-points) on 4 vCPUs (AMD EPYC), summing to 3.5 min.", "Together these used 4.9 vCPU-hours.", "These runs were for 5 cuts of its faces together."]}}